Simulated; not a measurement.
{"formula": "BaCu2F8", "space_group": "C2", "property": "Pockels effect", "method": {"name": "r²SCAN perturbation theory for χ⁽²⁾, the Raman tensors, the Born charges and the vibrations at Γ, in a clamped cell at 0 K and at low optical frequency", "program": "The DFT code, with our own scripts for combining those by Veithen, Gonze and Ghosez's formula", "known_error": "The error of these figures isn't known, since our tests against measurement counted no such run."}, "notes": ["Copper's filled 3d levels lie too high in r²SCAN, which often makes the gap far too narrow, so the electrons' response may be several times too large.", "The remaining notes are on the crystal's structure and ground state.", "In our tests on oxides and fluorides of Cu or Ag that is beyond divalent, the gap in r²SCAN was typically 45 to 65% narrower than HSE06's, which may itself be too wide."], "caution": "Some of these results are doubtful; see the notes after them.", "structure": {"cell": {"a": 12.422, "b": 5.166, "c": 5.544, "beta": 112.14}, "sites": [["Ba", "2a", 0, 0, 0], ["Cu", "4c", 0.2479, 0.0694, 0.7447], ["F", "4c", 0.1072, 0.1801, 0.6924], ["F", "4c", 0.1096, 0.4564, 0.1944], ["F", "4c", 0.1922, 0.9054, 0.4419], ["F", "4c", 0.1947, 0.7482, 0.9613]], "relaxed_in": "r²SCAN", "starting_structure": "a calculated one from the Alexandria database"}, "values": {"largest_r_pm_per_V": null, "largest_n3r_pm_per_V": null, "largest_n3r_over_the_permittivity_along_the_field_pm_per_V": null}, "ground_state": {"method": "r²SCAN", "program": "dft", "energy_above_hull_meV_per_atom": 64, "magnetic_order": "none"}, "notes_on_the_results": {"notes": ["This run failed a check, so its figures are only in these notes, as calculated, and aren't given as values. The polar vibrations' springs are so weak, above all that of the one at 91 cm⁻¹, that an error of 0.06 eV/Å² in the force constants could change the result by more than a quarter. That vibration's kinetic energy is 87% F.", "The electrons' response keeps r²SCAN's own gap, which is about 1.3 eV on its k-mesh, though a mesh can miss the band edges. The cell is clamped, as above its acoustic resonances, so the part that a piezoelectric strain adds is left out.", "r in pm/V, with its electrons' and its ions' parts in brackets, and x along a, y along b and z normal to both: r₂₂ = −8.07 (−6.49, −1.58), r₄₃ = −3.45 (−0.31, −3.14), r₁₂ = +2.51 (+0.86, +1.65), r₆₃ = +1.18 (−0.51, +1.69), r₃₂ = −0.87 (−0.30, −0.57), r₆₁ = +0.71 (+0.75, −0.04), and the other independent entries are smaller.", "The largest coefficient for any polarisation of the light and direction of the field is 8.07 pm/V, for light polarised along b and a field along b. The clamped permittivity along that field is 7.35.", "Of that coefficient, taken as positive, the electrons give +6.49 pm/V and the ions +1.58. The ions' largest parts come from the vibrations at 91 cm⁻¹ (+14.8 pm/V, with its kinetic energy 87% on F) and 83 cm⁻¹ (−12.7 pm/V, with 55% on Ba, 29% on F and 16% on Cu). An assumed error of 0.06 eV/Å² in the force constants could change the largest r by about 2.31 pm/V.", "The electrons' refractive index n at low frequency is 1.717 for light polarised at θ = 76° from z and φ = 0° from x; 1.884 along b; 2.003 at θ = 14° from z and φ = 180° from x (x lies along a, and z is normal to a and b). A field E changes the refractive index n by −n³rE/2.", "The product n³r reaches 54.0 pm/V, for about the same light and field as r.", "The ratio of n³r to the clamped permittivity along the field reaches 7.35 pm/V, for about the same light and field as r."]}, "run_times": {"this_property": ["r²SCAN DFPT Raman tensors and χ⁽²⁾ with their ground state (11 atoms, 100 k-points, 180-point k-mesh for the density and further k-points of its own for the field's response): 82 s on 16 vCPUs (AMD EPYC).", "r²SCAN DFPT Γ-point phonons, permittivity and Born charges with their ground state (11 atoms, 128 k-points, further k-points of its own for the field's response): 59 s on 16 vCPUs (AMD EPYC).", "Together these used 38 vCPU-minutes."]}}